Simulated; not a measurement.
{"formula": "ZnTe", "space_group": "F-43m", "property": "an insulator's band gap by Slater's half-occupation idea, a semilocal stand-in for GW", "method": {"name": "the DFT-1/2 method, starting from the crystal as relaxed in r²SCAN+rVV10", "program": "VASP 6.6.1; Quantum ESPRESSO 7.5 for the free atoms' tabulated potentials", "run_in": "PBEsol-1/2", "in_general": "Ferreira, Marques and Teles's method (2008) adds to PBEsol the change in an atom's potential on losing half an electron, cut off to give the widest gap. It is self-consistent, without spin–orbit coupling. Against Tran and Blaha's measured gaps (2017), ours average 0.3 eV too wide for 32 semiconductors (at worst 1.0), and too narrow for five wide-gap oxides (0.5), seven wide-gap halides (1.0), and copper(I) oxide and halides (0.9). Quantum ESPRESSO's atomic code gives that change in the potential, and VASP the levels. Our own scripts trim the change, add it to the PAW data, choose the shells and radii, and find the band edges.", "caveats": ["Its base functional and its rule for d shells were kept here partly because the alternatives overshot measured gaps further, and this crystal may have been among those compared."]}, "caution": "Some of these results are doubtful; see the notes after them.", "structure": {"cell": {"a": 6.082}, "sites": [["Zn", "4a", 0, 0, 0], ["Te", "4c", 0.25, 0.25, 0.25]], "relaxed_in": "r²SCAN+rVV10", "starting_structure": "a measured one from the Crystallography Open Database"}, "values": {"band_gap_in_PBEsol-1/2_in_eV": 2.38, "excess_of_the_least_direct_gap_over_the_band_gap_in_PBEsol-1/2_in_eV": 0}, "notes_on_the_results": {"notes": ["Band gap in PBEsol-1/2, by VASP, on the structure that r²SCAN+rVV10 gave: 2.38 eV, direct, at Γ.", "In plain PBEsol, the valence top's projection on the atoms' orbitals is 81% Te p and 13% Zn d. Half an electron was taken from Te 5p.", "The radius was scanned on a coarser k-mesh, where plain PBEsol gives a gap of 1.19 eV. With Te 5p's potential cut off at 1.81, 2.12 and 2.47 Å, the gap is 2.12, 2.37 and 2.13 eV, so 2.12 Å was taken.", "With the correction, Zn 3d holds 17% of the top on that mesh, short of the quarter from which a shell is corrected. Correcting it too would give 2.74 eV there, in place of 2.37. That threshold is only a convention, and a like crystal may fall on its other side.", "With the correction, the projection is 78% Te p and 17% Zn d at the valence top, and 62% Zn s and 38% Te s at the conduction bottom.", "Band gap in r²SCAN+rVV10 itself, by our DFT code in the ground state: 1.83 eV, direct, at Γ."]}, "run_times": {"this_calculation": ["VASP, PBEsol-1/2 ground state and band-edge search, with the coarser runs that choose the correction (2 atoms, 6×6×6 k-mesh): 35 s on 16 vCPUs (Intel Xeon)."]}}